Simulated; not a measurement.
{"step": "Si–H + H′₂ → Si–H′ + HH′", "site": "a dangling bond on Si, backed by three O", "place": "3.6 Å into the amorphous SiO₂ from interface 2, strained Si₀.₅Ge₀.₅(001) under SiO₂", "stack": "SiO₂ on strained Si₀.₅Ge₀.₅(001)", "series": ["a molecule that takes the H off one passivated site (at H113, a dangling bond on Si, backed by three O) in a stack of SiO₂ on strained Si₀.₅Ge₀.₅(001), by the molecule", "the step X–H + H′₂ → X–H′ + HH′ (X is the site's own atom), at the dangling bonds in a stack of SiO₂ on strained Si₀.₅Ge₀.₅(001)", "X–H + H′₂ → X–H′ + HH′ (X is the site's own atom), at the dangling bond that H113 leaves in a stack of SiO₂ on Si(001) (model 3), and in stacks of the same bonding, by the channel's share of Ge"], "model": "The clean cell has 208 atoms and is 10.9 × 10.9 Å in the plane. It repeats 18 Å of Si₀.₅Ge₀.₅ and 12 Å of amorphous SiO₂, with no vacuum. In the plane the Si₀.₅Ge₀.₅ has r²SCAN's lattice constant of Si (a = 5.444 Å). The alloy is ordered, but its atoms that bond to the film's anions are all Si, and so are those that bear H. Its band edges are those of a 16-atom cell, which in r²SCAN lay within 0.06 eV (about 10% of the gap) of the mean of six random 64-atom ones. The film is one small, fully bonded network of about 2.2 g/cm³, which stands in for the glass. The channel's atoms with one, two and three bonds to O number 2, 5 and 2 at interface 1, and 2, 5 and 0 at interface 2. The cell has the bonds of a model of SiO₂ on Si(001). That is one of 48 networks that were annealed by switching bonds under a model of springs, with six H atoms on chosen sorts of site. The learned potential PET-MAD relaxed the lowest, and r²SCAN chose among eight for a low energy, a clean gap, a small field in the channel and a usual density. The cell was aged until 47 anneals and pushes with PET-MAD proposed nothing that r²SCAN put 0.01 eV lower. r²SCAN then relaxed its atoms and its period. A real interface has many local structures, and this is only one. The disorder of so small a cell leaves a built-in field of about 0.5 V/nm in the film, in HSE06, which shifts its levels with depth.", "method": "Plane-wave PAW DFT in our DFT code, with waves that fade out about a cutoff of 510 eV and end at 561, the one k-point (¼, ¼, ¼) and 0.01 eV of Gaussian smearing. A model of springs sketched routes for this step, with its possible partners and the sides from which they meet. A learned potential followed those, and proposed 3 routes. The meta-GGA r²SCAN took a single point at each one's top, and relaxed the ends of the lowest 1, with all atoms free in a fixed lattice. It ran a climbing-image nudged elastic band of five inner images on 1 of them. The screened hybrid HSE06 then relaxed that route's ends and band again. The values in the double range-separated hybrid HISS are single points on HSE06's structures. The values in r²SCAN+rVV10 and the GGA RPBE are single points on r²SCAN's structures. The periodic images of each stage's fitted dipole are removed by this study's own model of layered dielectrics. Every functional's start, top and end were solved with a search for lower electronic states. This is one step at one site of one model, and another mechanism can be lower. The energies have no vibrations, tunnelling or temperature.", "known_errors": "Against 10 measured activation energies of H₂'s reaction with dangling bonds and of the H's loss, with zero-point terms, HSE06 was 0.35 eV off on average (16% of their size). That missed our marks, but beat predicting no change between like cases. The others' mean misses were: HISS 0.36 eV (17%), r²SCAN 0.39 eV (18%). At the Si and Ge of a channel, its barriers counted from H₂ in the gas were on average 0.33 eV too low (21%), and its energies to free an H atom 0.48 eV too high (18%). Some of the measured barriers count from H₂ dissolved in the oxide, which could move that first error by 0.1 eV (6%) either way. Those are all in Si, SiGe, SiC or SiO₂, and no other material's, passivant's or step's energy was checked. In 162 cases drawn at random, a wider search from another seed found a top over 0.1 eV lower in r²SCAN for 11, by up to 1.05 eV (65% of its barrier). In 124 cases, VASP's r²SCAN barrier on the same structures differed by 0.01 eV on average (0.9%).", "notes": ["In HSE06 and r²SCAN the program warned that an end may lie above its minimum, which would make the barrier from it too low.", "In r²SCAN the path dips at least 0.06 eV under its end on that side of the top, so the barrier from that dip is higher."], "conventions": "The reaction energy is the end's less the start's. Each is this route's own local minimum, with the reactants or the products side by side, and their lowest form can lie well under it. Atoms keep their numbers in the clean stack, but for added ones and the site's own H, which follow those, and z runs across the layers. Each near atom is given in one periodic image, so a bond may cross the cell's edge. An IAO charge is an atom's charge in our DFT code's intrinsic atomic orbitals.", "bonds_in_HSE06": {"broken": ["Si112–H209", "H210–H211"], "formed": ["Si112–H210", "H209–H211"]}, "barrier_eV": {"HSE06": 2.34, "HISS": 2.52, "r²SCAN": 2.34, "r²SCAN+rVV10": 2.34, "RPBE": 2.18}, "reverse_barrier_eV": {"HSE06": 2.6, "HISS": 2.77, "r²SCAN": 2.56, "r²SCAN+rVV10": 2.55, "RPBE": 2.51}, "reaction_energy_eV": {"HSE06": -0.27, "HISS": -0.25, "r²SCAN": -0.22, "r²SCAN+rVV10": -0.21, "RPBE": -0.33}, "eV over the neutral passivated site alone and H₂ in the gas": {"start": {"HSE06": 0.37, "HISS": 0.33, "r²SCAN": 0.28, "r²SCAN+rVV10": 0.18, "RPBE": 0.63}, "top": {"HSE06": 2.71, "HISS": 2.85, "r²SCAN": 2.62, "r²SCAN+rVV10": 2.53, "RPBE": 2.81}, "end": {"HSE06": 0.11, "HISS": 0.08, "r²SCAN": 0.06, "r²SCAN+rVV10": -0.03, "RPBE": 0.3}}, "agreement_of_the_functionals": {"spread_of_the_barrier": "0.34 eV, or 15% of HSE06's barrier", "all_give_the_reaction_energy_one_sign": true}, "paths": {"HSE06": {"distance_along_it_angstrom": [0.0, 0.47, 2.5, 4.57, 5.8, 7.53, 9.14], "uncorrected_energy_eV": [0.0, 0.01, 2.34, -0.04, -0.31, -0.24, -0.27], "lengths_angstrom": {"Si112–H209": [1.47, 1.47, 1.71, 3.02, 3.49, 3.39, 3.09], "Si112–H210": [2.72, 2.64, 1.66, 1.46, 1.46, 1.46, 1.46], "H209–H211": [2.39, 2.3, 1.01, 0.74, 0.74, 0.74, 0.74], "H210–H211": [0.74, 0.74, 1.13, 1.96, 2.23, 2.14, 2.9]}}, "r²SCAN": {"distance_along_it_angstrom": [0.0, 1.41, 2.76, 4.51, 6.86, 10.01, 10.84], "uncorrected_energy_eV": [0.0, 0.18, 2.34, 0.21, -0.29, -0.2, -0.22], "lengths_angstrom": {"Si112–H209": [1.47, 1.47, 1.71, 2.89, 3.67, 3.2, 3.12], "Si112–H210": [2.74, 2.47, 1.66, 1.46, 1.46, 1.46, 1.47], "H209–H211": [2.44, 1.98, 1.01, 0.74, 0.74, 0.74, 0.74], "H210–H211": [0.74, 0.74, 1.13, 1.9, 2.56, 2.51, 2.94]}}}, "hydrogen's_vibrations_in_r²SCAN": {"moving_atoms_with_all_others_held": ["H209", "H210", "H211"], "harmonic_modes_per_cm": {"start": [282, 337, 381, 468, 593, 833, 864, 2268, 4461], "top": ["1330i", 331, 750, 807, 1241, 1348, 1676, 1976, 2096], "end": [177, 213, 263, 301, 410, 821, 857, 2272, 4427]}, "zero_point_energy_to_add_eV": {"barrier": {"H": -0.016, "D": -0.011}, "reverse_barrier": {"H": 0.03, "D": 0.021}, "reaction_energy": {"H": -0.046, "D": -0.033}}}, "rates": {"about": "Estimates as (kT/h) exp(−barrier/kT), with any zero-point term above, and with no entropy or tunnelling. They are for atoms that already lie as at that end, so the supply of a reactant isn't in them. A barrier under 0.15 eV has none, nor has a path with no top between its ends, or an end that is held or that lies over a dip. The isotope ratio is from the harmonic partition functions of the modes above. An error of 0.1 eV is a factor of 18 at 125 °C, and of 6 at 400 °C.", "forward at 125 °C": {"log10_per_second": {"HSE06": -16.5, "HISS": -18.8, "r²SCAN": -16.5, "r²SCAN+rVV10": -16.5, "RPBE": -14.5}, "spread_in_decades": 4.3, "rate_over_that_with_D_for_every_moving_H": 2.1}, "forward at 400 °C": {"log10_per_second": {"HSE06": -4.3, "HISS": -5.6, "r²SCAN": -4.3, "r²SCAN+rVV10": -4.3, "RPBE": -3.1}, "spread_in_decades": 2.5, "rate_over_that_with_D_for_every_moving_H": 2.0}, "reverse at 125 °C": {"log10_per_second": {"HSE06": -20.4, "HISS": -22.5, "r²SCAN": -19.9, "r²SCAN+rVV10": -19.7, "RPBE": -19.2}, "spread_in_decades": 3.3, "rate_over_that_with_D_for_every_moving_H": 1.8}, "reverse at 400 °C": {"log10_per_second": {"HSE06": -6.5, "HISS": -7.8, "r²SCAN": -6.2, "r²SCAN+rVV10": -6.2, "RPBE": -5.9}, "spread_in_decades": 1.9, "rate_over_that_with_D_for_every_moving_H": 1.9}}, "electrons_in_HSE06": {"gap of Si₀.₅Ge₀.₅, eV": 0.74, "start": {"iao_charges": {"H209": -0.18, "H210": 0.0, "H211": 0.01, "Si112": 1.58}}, "top": {"iao_charges": {"H209": -0.11, "H210": -0.2, "H211": 0.14, "Si112": 1.59}, "localised orbitals over the valence edge of Si₀.₅Ge₀.₅": [{"eV": -2.58, "spin": "both", "filling": 1.0, "largest_shares": {"H210": 0.2, "H209": 0.14, "O195": 0.05, "O151": 0.04}}]}, "end": {"iao_charges": {"H209": -0.04, "H210": -0.17, "H211": 0.03, "Si112": 1.59}}}, "ends_in_HSE06": {"start": [{"atom": "H209", "bonds_angstrom": {"Si112": 1.466}}, {"atom": "H210", "bonds_angstrom": {"H211": 0.74}}, {"atom": "H211", "bonds_angstrom": {"H210": 0.74}}, {"atom": "Si112", "bonds_angstrom": {"H209": 1.466, "O195": 1.613, "O199": 1.624, "O151": 1.64}, "bond_angles_degrees": [105.5, 109.0, 109.1, 109.6, 110.1, 113.4]}], "end": [{"atom": "H209", "bonds_angstrom": {"H211": 0.742}}, {"atom": "H210", "bonds_angstrom": {"Si112": 1.465}}, {"atom": "H211", "bonds_angstrom": {"H209": 0.742}}, {"atom": "Si112", "bonds_angstrom": {"H210": 1.465, "O195": 1.615, "O199": 1.621, "O151": 1.637}, "bond_angles_degrees": [105.9, 108.7, 109.2, 110.0, 110.6, 112.5]}]}, "near_atoms_in_HSE06_angstrom": {"start": {"H211": [0.12, 0.56, 1.79], "H209": [-0.26, -0.26, -0.42], "H210": [0.31, -0.02, 2.21], "Si112": [-0.87, -1.43, 0.21], "O199": [-1.96, -0.95, 1.31], "O151": [0.3, -2.41, 0.83], "O195": [-1.61, -2.32, -0.92], "O178": [0.27, 2.73, 1.1], "O143": [2.51, -1.96, -0.46], "O202": [2.51, 1.55, 1.62], "O162": [-2.14, 2.75, 0.0], "Si130": [1.61, -3.14, 0.22], "Si129": [-2.83, -0.08, 2.36], "Si142": [-0.87, 3.65, 0.43], "Si133": [1.7, 2.93, 1.83], "O161": [2.29, -0.62, 3.2], "Si120": [3.3, 0.31, 2.33], "O154": [-1.98, 0.38, 3.64], "Si121": [-2.3, -2.79, -2.28], "H115": [-0.98, 3.34, -2.39], "H111": [-0.45, 2.33, 3.53], "O145": [-2.13, -1.66, -3.42], "Si136": [-3.65, 2.31, 0.45], "O114": [-1.42, 2.92, -3.14], "O164": [1.14, -4.23, -0.88], "O205": [0.53, -2.5, 3.98], "O150": [-4.48, 1.55, -0.69], "Si1": [-1.06, 1.43, 4.51], "Si4": [1.61, -1.36, 4.49], "O187": [1.49, 3.26, 3.4], "Si134": [-2.88, -1.38, -4.82], "O192": [-2.22, -0.04, -5.46], "O149": [-5.09, 1.04, -3.15]}, "top, those over 0.1 Å from the start": {"H211": [0.0, 0.0, 0.0], "H209": [-0.37, -0.23, -0.91], "H210": [0.13, -0.2, 1.1], "Si112": [-0.78, -1.35, 0.32], "O199": [-2.07, -0.9, 1.2], "O195": [-1.48, -2.2, -0.9], "O161": [2.19, -0.6, 3.16], "O154": [-1.89, 0.36, 3.57], "Si121": [-2.22, -2.73, -2.21]}, "end, those over 0.1 Å from the start": {"H211": [-1.97, 1.0, -2.1], "H209": [-2.18, 0.31, -1.91], "H210": [-0.06, -0.22, -0.28], "Si112": [-0.77, -1.39, 0.25], "O199": [-1.85, -0.89, 1.35], "O195": [-1.52, -2.18, -0.94], "O161": [2.18, -0.6, 3.15]}}, "run_times": ["r²SCAN relaxation in our DFT code (208 atoms): 57 s on 16 vCPUs (AMD EPYC).", "r²SCAN single point with a search for lower states in our DFT code, 4 runs (208 to 210 atoms): 113 to 360 s each on 16 vCPUs (AMD EPYC, Intel Xeon, Intel Xeon 6975P-C).", "sketches of the reaction's routes from a model of springs: 5 s on 2 vCPUs (AMD EPYC).", "searches for saddles and their ends with a learned potential, and not DFT (210 atoms): 157 s on one shared H100.", "r²SCAN single point in our DFT code, 3 runs (210 atoms): 46 to 65 s each on 16 vCPUs (Intel Xeon).", "r²SCAN relaxation of a reaction's end in our DFT code, 2 runs (210 atoms): 89 to 123 s each on 16 vCPUs (AMD EPYC, Intel Xeon).", "r²SCAN elastic band in our DFT code (210 atoms): 2,090 s on 16 vCPUs (Intel Xeon).", "HSE06 relaxation in our DFT code (208 atoms): 292 s on 16 vCPUs (AMD EPYC).", "HSE06 single point with a search for lower states in our DFT code (208 atoms): 31 s on one H200.", "HSE06 relaxation of a reaction's end in our DFT code, 2 runs (210 atoms): 354 to 465 s each on 16 vCPUs (Intel Xeon).", "HSE06 elastic band in our DFT code (210 atoms): 208 s on one H100.", "HSE06 single point with a search for lower states in our DFT code, 3 runs (210 atoms): 856 to 1,008 s each on 32 vCPUs (AMD EPYC 9755).", "HISS single point with a search for lower states in our DFT code, 3 runs (210 atoms): 894 to 982 s each on 32 vCPUs (AMD EPYC 9755).", "HISS single point with a search for lower states in our DFT code (208 atoms): 64 s on one H100.", "RPBE single point with a search for lower states in our DFT code, 4 runs (208 to 210 atoms): 84 to 131 s each on 16 vCPUs (AMD EPYC, Intel Xeon).", "r²SCAN+rVV10 single point with a search for lower states in our DFT code, 4 runs (208 to 210 atoms): 103 to 216 s each on 16 vCPUs (AMD EPYC, AMD EPYC 9755, Intel Xeon).", "r²SCAN displacements of hydrogen in our DFT code, 3 runs (210 atoms): 504 to 963 s each on 16 vCPUs (Intel Xeon)."]}